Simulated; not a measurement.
{"formula": "NaOsH2Br8", "space_group": "C2/m", "property": "refractive index and optical absorption", "method": {"name": "r²SCAN+rVV10 by independent particles, moved to HSE06's gap, without excitons, local fields, phonons or spin–orbit coupling", "program": "dft", "known_error": "We have no test on magnets, and in our tests on 54 other crystals with direct gaps over 1.2 eV, it missed the refractive index measured below the gap by 3% on average."}, "notes": ["In a magnet one shift for all transitions is crude, and those within an ion's own shell, which colour many such crystals, are missing. Local fields would lower the index and the absorption most for light polarised perpendicular to its chains. If p, d or f levels of Os form a band edge, spin–orbit coupling mixes them, which can brighten a weak or forbidden transition, though not one that parity forbids, and can shrink the spread between polarisations.", "Spin–orbit coupling, which is left out, may change the gap and this spectrum.", "The onsets share the error of HSE06's gap. In our one test on a magnet of a 4d or 5d metal HSE06's gap was about 2 eV wider than the measured one, and in 44 magnetic insulators of 3d metals it missed by 0.7 eV on average.", "The remaining notes are on the crystal's structure and ground state.", "Without a U, the gap in r²SCAN+rVV10 of a compound with moments on an open d shell can be several times too narrow.", "The magnetic orders were compared without spin–orbit coupling, which is strong on Os, and can change which is lowest.", "r²SCAN+rVV10 can choose the wrong magnetic order, or give one to a crystal that really has none."], "values": {"refractive_index_at_long_wavelengths": 2.27, "electronic_permittivity": 5.13, "refractive_index_at_589_nm": 2.56, "refractive_index_at_589_nm_by_polarisation": {"perpendicular to the bc plane": 2.52, "along b": 2.62, "along c": 2.63}, "birefringence_at_long_wavelengths": 0.121, "birefringence_at_589_nm": 0.115, "abbe_number": null, "onset_of_direct_absorption_at_1_per_μm_eV": 1.51, "onset_above_band_gap_eV": 0.07, "onset_of_direct_absorption_at_10_per_μm_eV": 1.86, "direct_absorption_at_589_nm_per_μm": 22, "efficiency_of_an_ideal_solar_cell_0.5_μm_thick_by_direct_absorption_percent": 27.8}, "structure": {"cell": {"a": 10.314, "b": 7.74, "c": 8.004, "beta": 92.36}, "sites": [["Na", "2a", 0, 0, 0], ["Os", "2c", 0, 0, 0.5], ["H", "4i", 0.2744, 0, 0.8039], ["Br", "4i", 0.2387, 0, 0.5071], ["Br", "4i", 0.2885, 0, 0.9852], ["Br", "8j", 0.0031, 0.2296, 0.715]], "relaxed_in": "r²SCAN+rVV10", "starting_structure": "a calculated one from the Alexandria database"}, "ground_state": {"method": "r²SCAN+rVV10", "program": "dft", "energy_above_hull_meV_per_atom": 8, "magnetic_order": "antiferromagnetic"}, "notes_on_the_results": {"notes": ["Every transition is moved up by 0.74 eV, which makes the least direct gap 1.50 eV, as in HSE06. The band gap in HSE06 is 1.44 eV, and without phonons nothing is absorbed between the two.", "The transition across r²SCAN+rVV10's least direct gap is weak: its Kane energy 2|p|²/m is 0.04 eV, as a mean over polarisations. No transition at that point up to 3.0 eV higher has a mean Kane energy of 1 eV.", "Some polarisation reaches 1 per μm at 1.50 eV, and at 1.83 eV all of them do, a spread of 0.33 eV. The first polarisation lies along b and the last perpendicular to the ab plane, 89° apart.", "Up to 8 eV, the mean ε₂, smoothed by 0.1 eV, has peaks of 5.0 at 2.1 eV, 4.3 at 2.8 eV, 3.6 at 4.6 eV and 4.4 at 6.9 eV.", "Light of 589 nm lies above the direct gap, so the index there is the real part of a complex one, which we haven't tested and which can change fast with the wavelength. The mean index doesn't rise from 656 nm to 486, where it is 3.03 and 2.05, so it has no Abbe number.", "Sunlight (AM1.5G) offers 31.2 mA/cm² above the band gap of 1.44 eV, of which a film 500 nm thick on a mirror, with no reflection at its front, absorbs 26.5 by direct transitions. With only the radiative loss of a perfect absorber with that gap, a film's efficiency would be 27.8%.", "The remaining notes are on the crystal's structure and ground state.", "The crystal's relaxation began in space group P-1 with 12 atoms in the primitive cell, and ended within 0.03 Å of the higher symmetry of space group C2/m."]}, "run_times": {"this_property": ["HSE06 single point with band energies (24 atoms, 12 k-points, bands at 6 k-points, spin-polarised): 59 s on 32 vCPUs (Intel Xeon).", "r²SCAN+rVV10 single point with independent-particle optics, 2 runs (24 atoms, 72 k-points, spin-polarised): 86 s (1 k-point for the optics, 47 empty bands) and 26 min (125 empty bands, k·p interpolation between the k-points) on 16 vCPUs (Intel Xeon).", "Together these used 7.8 vCPU-hours."]}}